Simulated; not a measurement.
{"formula": "CuGa3As2Te2", "space_group": "P-4m2", "property": "point defect", "of": {"defect": "Mg on Ga's site", "site": ["Ga", "2f", 0.5, 0.5, 0.2653]}, "method": {"name": "HSE06 supercell at one k-point, with the atoms held where r²SCAN+rVV10 left them after a search in PBEsol, and corrected for its size", "program": "VASP 6.6.1, with our DFT code for the band gap and the permittivities, and pydefect 0.10.1 for the correction", "known_error": "Only two deep acceptors' levels were checked, which were 0.06 and 0.13 eV deeper than measured."}, "notes": ["Charges from +1 to −1 were calculated, in a supercell of 64 atoms whose images lie 11.6 Å apart. There, at one mean-value k-point, away from Γ, VASP relaxed eight defect structures with PBEsol, and then, with r²SCAN+rVV10, the best at each charge that the defect held. A relaxation stops, often at its first step in the second functional, once it is predicted to gain under 4 meV more in the first or 8 meV in the second, and that gain is counted. One that runs out of steps may have up to 50 meV left. The size correction (after Kumagai and Oba) uses a static permittivity of 12.3 to 12.5 by axis, from our DFT code's perturbation theory with r²SCAN. That functional gives this crystal a direct gap of only 0.42 eV, so the permittivity is a rough one, from a coarse k-mesh that avoids the points of high symmetry. Of two sites it is on the one that is lowest at a charge of −1, by 0.11 eV in PBEsol. Its other charges were started only there, and on another site its levels may differ.", "Only the nearest neighbours are listed, so longer bonds may be left out.", "A shallow level's depth isn't the hybrid's own, since the model takes its mass and permittivity from the study in r²SCAN.", "The remaining notes are on the crystal's structure and ground state.", "r²SCAN+rVV10 puts Cu's and Ag's filled d levels too high, so such a compound's gap is typically 0.6 to 1.1 eV too narrow, and can close.", "With spin–orbit coupling a gap in r²SCAN+rVV10 is usually too narrow, so it needn't be nearer the real one than the gap without."], "caution": "Some of these results are doubtful; see the notes after them.", "structure": {"cell": {"a": 4.098, "c": 11.733}, "sites": [["Cu", "1a", 0, 0, 0], ["Ga", "1d", 0, 0, 0.5], ["Ga", "2f", 0.5, 0.5, 0.2653], ["As", "2g", 0, 0.5, 0.3822], ["Te", "2g", 0, 0.5, 0.8742]], "relaxed_in": "r²SCAN+rVV10", "starting_structure": "a calculated one, made by putting other elements into a structure from the Materials Project or the Crystallography Open Database and relaxing it with the learned potential PET-OMat"}, "values": {"host_band_gap_eV": 0.93, "stable_charges": [0, -1], "transition_levels": [{"charges": "0/-1", "above_valence_band_eV": 0.04, "below_conduction_band_eV": 0.9, "kind": "shallow acceptor"}]}, "ground_state": {"method": "r²SCAN+rVV10", "program": "our DFT code", "energy_above_hull_meV_per_atom": 16, "magnetic_order": "none"}, "notes_on_the_results": {"notes": ["VASP then ran HSE06 on two of the defect's structures and on the perfect cell, with the atoms held. Those are the states that were stable in r²SCAN or might become so, and the hybrid hasn't tested any other charge. The valence-band top is the perfect cell's highest level, moved by r²SCAN's step from its k-point to the true top, and the gap of 0.9 eV is HSE06's by our DFT code. These values leave out spin–orbit coupling, which narrows the ground state's gap by 0.12 eV.", "As the Fermi level rises through the gap, the defect's charge goes from 0 to −1. (0/−1) is shallow: no deeper state of its hole was found, and a hydrogen-like model with a calculated band mass of 0.4 free-electron masses binds it by roughly 0.035 eV. No positive state was found to be stable in the gap.", "Counting from the valence-band top, the study from r²SCAN+rVV10's energies, in the same gap, has (0/−1) shallow, about 0.035 eV from the valence-band top by a hydrogen-like model.", "At a charge of −1, it has 2 As at 2.55 Å and 2 Te at 2.69 Å, where Ga had 2 As at 2.47 Å and 2 Te at 2.62 Å.", "In HSE06 some of the charge is in a band at a charge of 0, so that state is left out.", "These further numbers aren't settled. A state at a charge of 0 isn't counted, since some of the charge is in a band. If it is counted, then by HSE06's own states, at 0 and −1, (0/−1) lies 0.09 eV above the valence-band top. The energy of so spread a hole depends on the cell. At its one k-point, the perfect crystal's highest filled level lies 0.13 eV below the valence-band top, and the hole gains up to 0.08 eV by exchange with itself."]}, "run_times": {"this_property": ["Our DFT code, r²SCAN single point, 2 runs (8 atoms): 11 s (50 k-points) and 14 s (196 k-points) on 4 vCPUs (AMD EPYC).", "Our DFT code, r²SCAN single point with band energies, 3 runs (8 atoms): from 11 s (147 k-points, bands at 4 k-points) to 30 s (128 k-points, bands at 85 k-points) on 4 vCPUs (AMD EPYC), summing to 54 s.", "Our DFT code, HSE06 single point with band energies (8 atoms, 147 k-points, bands at 3 k-points): 2.0 min on 16 vCPUs (AMD EPYC).", "Our DFT code, HSE06 single point (8 atoms, 147 k-points): 60 s on 16 vCPUs (AMD EPYC).", "Our DFT code, r²SCAN DFPT permittivity and Born charges with their ground state (8 atoms, 50 k-points): 6.3 min on 4 vCPUs (AMD EPYC).", "Our DFT code, r²SCAN DFPT Γ-point phonons with their ground state (8 atoms, 50 k-points): 22 min on 4 vCPUs (AMD EPYC).", "pydefect, finite-size charge corrections, 8 runs: 2 to 4 s each on 4 vCPUs (AMD EPYC), summing to 18 s.", "Its runs, timed or not, include those on the perfect crystal, and the semilocal search for the defect's structures."]}}